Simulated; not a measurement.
{"formula": "Ta4AlC3", "space_group": "P6_3/mmc", "property": "the optical frequencies, with the atoms that move in each", "method": {"name": "lattice dynamics at Γ, starting from the crystal as relaxed in OFR2", "program": "VASP 6.6.1", "run_in": "OFR2", "as_run": ["VASP calculated the vibrations at Γ from displacements in OFR2, for the relaxed crystal."], "in_general": "The harmonic frequencies at the zone centre of the primitive cell are calculated in the ground state's own method and magnetic order, for a metal or an insulator. They leave out the longitudinal shift, anharmonicity and the rest of the zone, so they can't show that a crystal is stable. Against 15 or more crystals' measurements, r²SCAN's and HSE06's highest frequency was typically 2 or 3% off, more if soft. Our DFT code gives the force constants, or VASP the forces on displaced atoms, from which our own scripts take them. The scripts impose the crystal's symmetry and the acoustic sum rule, and find the modes.", "caveats": ["Two forms have this group. This is β, with some Ta in trigonal prisms of C, and α is calculated apart."]}, "notes": ["VASP calculated the vibrations at Γ from displacements in OFR2, for the relaxed crystal."], "values": {"lowest_optical_vibration_at_Γ_in_cm⁻¹": 41, "highest_vibration_at_Γ_without_the_longitudinal_shift_in_cm⁻¹": 708}, "structure": {"cell": {"a": 3.082, "c": 24.6}, "sites": [["Ta", "4f", "1/3", "2/3", 0.0548], ["Ta", "4f", "1/3", "2/3", 0.6597], ["Al", "2c", "1/3", "2/3", 0.25], ["C", "2a", 0, 0, 0], ["C", "4e", 0, 0, 0.1105]], "relaxed_in": "OFR2", "starting_structure": "a calculated one from the Materials Project"}, "notes_on_the_results": {"notes": ["Optical vibrations at Γ in cm⁻¹, each with the element that has the largest share of its kinetic energy: 41 (×2, 95% Ta), 45 (×2, 92% Ta), 62 (95% Ta), 70 (×2, 97% Ta), 94 (×2, 95% Ta), 95 (92% Ta), 103 (×2, 99% Ta), 123 (×2, 98% Ta), 127 (×2, 100% Ta), 127 (98% Ta), 162 (96% Ta), 180 (99% Ta), 187 (×2, 93% Al), 187 (×2, 93% Al), 202 (99% Ta), 207 (100% Ta), 345 (93% Al), 347 (93% Al), 550 (95% C), 554 (95% C), 555 (×2, 96% C), 555 (×2, 96% C), 619 (×2, 98% C), 619 (×2, 98% C), 631 (×2, 97% C), 632 (×2, 97% C), 644 (98% C), 644 (98% C), 707 (99% C), 708 (99% C).", "Each element's frequency in cm⁻¹, if one of its atoms moved in every primitive cell, all in step, with the other atoms held, as a root mean square over sites and directions: Ta 144, Al 244 and C 606. That leaves out the forces between an atom and its own copies, the nearest 3.1 Å away, so an atom that moved alone could be far faster. The root mean square of all the frequencies at Γ, with the three acoustic ones as zero, is 394 cm⁻¹."]}, "run_times": {"this_calculation": ["VASP, OFR2 forces in one displaced cell for Γ phonons, 12 runs (16 atoms, 512 k-points): 9.3 to 44 min each on 16 vCPUs, summing to 5.0 h."]}}